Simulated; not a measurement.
{"formula": "Ca3Te2S", "space_group": "P-3m1", "property": "Seebeck coefficient against doping and temperature", "of": {"carriers": "holes"}, "method": {"name": "Boltzmann equation at a constant relaxation time, on HSE06's bands with spin–orbit coupling, as our own script fitted them to its levels and r²SCAN's", "program": "The DFT code and BoltzTraP2 26.3.1", "known_error": "In our only tests with gaps over 1 eV in r²SCAN, on three oxides and TiCoSb, whose gaps reach 2.2 eV, it fell short of all 14 measured coefficients, typically by a third. Our checks add no k-points between the lines that a note describes, so a value can occasionally be off by several times what they show, above all where many bands cross near an edge, as in a supercell."}, "notes": ["Each mass is that of one parabolic band with as many holes and the same conductivity or Seebeck coefficient.", "The values without an axis are for grains of all orientations side by side.", "While one sign of carrier conducts, the coefficient depends on how the relaxation time changes with energy, and not on its length. The second set of values has scattering in proportion to the density of states, which in doped crystals missed measurements by more, nearly always falling short, and sometimes had the wrong sign.", "The highest power factor is sought among the dopings of 10¹⁷ to 10²¹ per cm³ that give the coefficient the carriers' own sign, and leave the Fermi level within 0.5 eV of the gap.", "Doping only moves the Fermi level in the static crystal's bands, which is crude at 10²¹ per cm³. Phonon drag and polarons are left out, and whether the crystal can be so doped or so heated isn't calculated.", "The remaining notes are on the crystal's structure and ground state.", "The gap in r²SCAN+rVV10 is typically 20 to 30% too narrow, by our tests.", "With spin–orbit coupling a gap in r²SCAN+rVV10 is usually too narrow, so it needn't be nearer the real one than the gap without."], "caution": "Some of these results are doubtful; see the notes after them.", "structure": {"cell": {"a": 4.319, "c": 10.655}, "sites": [["Ca", "1a", 0, 0, 0], ["Ca", "2d", "1/3", "2/3", 0.3549], ["Te", "2d", "1/3", "2/3", 0.8229], ["S", "1b", 0, 0, 0.5]], "relaxed_in": "r²SCAN+rVV10", "starting_structure": "a calculated one from the Open Quantum Materials Database"}, "values": {"net_doping_per_cm3": [1e+18, 1e+19, 1e+20, 1e+21], "seebeck_coefficient_microvolt_per_K": {"300 K": [382, 196, 67, null], "600 K": [484, 290, 124, 45], "900 K": [547, 351, 172, 68]}, "seebeck_coefficient_with_scattering_by_density_of_states_microvolt_per_K": {"300 K": [325, 140, 21, null], "600 K": [415, 222, 64, 9], "900 K": [474, 278, 104, 14]}, "seebeck_coefficient_by_axis_microvolt_per_K": {"a": {"300 K": [383, 197, 70, null], "600 K": [487, 293, 128, 46], "900 K": [550, 354, 175, 69]}, "c": {"300 K": [376, 187, 37, null], "600 K": [457, 261, 85, 40], "900 K": [511, 314, 135, 46]}}, "conductivity_over_relaxation_time_1e18_per_ohm_m_s": {"300 K": [0.069, 0.66, 5.0, null], "600 K": [0.056, 0.55, 4.5, 27], "900 K": [0.047, 0.46, 4.1, 26]}, "conductivity_over_relaxation_time_by_axis_1e18_per_ohm_m_s": {"a": {"300 K": [0.091, 0.88, 6.8, null], "600 K": [0.076, 0.74, 6.3, 37], "900 K": [0.064, 0.63, 5.7, 37]}, "c": {"300 K": [0.025, 0.23, 1.4, null], "600 K": [0.018, 0.17, 1.1, 5.0], "900 K": [0.013, 0.12, 0.93, 4.5]}}, "undoped_seebeck_coefficient_microvolt_per_K": {"900 K": -293}, "undoped_seebeck_coefficient_with_scattering_by_density_of_states_microvolt_per_K": {"900 K": 246}, "undoped_seebeck_coefficient_by_axis_microvolt_per_K": {"a": {"900 K": -110}, "c": {"900 K": -905}}, "undoped_conductivity_over_relaxation_time_1e18_per_ohm_m_s": {"900 K": 5.5e-05}, "undoped_conductivity_over_relaxation_time_by_axis_1e18_per_ohm_m_s": {"a": {"900 K": 6.4e-05}, "c": {"900 K": 3.8e-05}}, "undoped_carriers_of_each_sign_per_cm3": {"900 K": 460000000000000.0}, "fermi_level_below_the_valence_band_top_eV": {"300 K": [-0.05, 0.02, 0.15, null], "600 K": [-0.16, -0.04, 0.13, 0.49], "900 K": [-0.3, -0.12, 0.09, 0.48]}, "conductivity_mass_in_electron_masses": {"300 K": [0.41, 0.43, 0.56, null], "600 K": [0.5, 0.51, 0.62, 1.1], "900 K": [0.6, 0.61, 0.69, 1.1]}, "seebeck_mass_in_electron_masses": {"300 K": [0.42, 0.43, 0.49, null], "600 K": [0.46, 0.47, 0.51, 0.76], "900 K": [0.5, 0.51, 0.54, 0.77]}, "highest_power_factor_over_relaxation_time_1e10_W_per_m_K2_s": {"300 K": 2.8, "600 K": 7.1, "900 K": 12}, "doping_at_that_power_factor_per_cm3": {"300 K": 2e+19, "600 K": 7e+19, "900 K": 2e+20}, "seebeck_coefficient_at_that_power_factor_microvolt_per_K": {"300 K": 138, "600 K": 145, "900 K": 143}, "gap_of_these_bands_eV": 1.87}, "ground_state": {"method": "r²SCAN+rVV10", "program": "dft", "energy_above_hull_meV_per_atom": 46, "magnetic_order": "none"}, "notes_on_the_results": {"notes": ["The bands are r²SCAN's, corrected by a fit to HSE06's own levels at 48 k-points. Near the edges the fit misses a point that is left out of it by about 1 meV, on average.", "The bands have a gap of 1.87 eV, against a gap of 1.50 eV in r²SCAN with spin–orbit coupling.", "Within 0.3 eV of their top, the valence bands have maxima at Γ (one valley).", "The sums count the calculated bands' states within 1.2 eV of the band edges, with BoltzTraP2's limit on the Fermi function's argument (fd._FD_XMAX) set to 60. For the second set, our script finds the mean squared velocity at each energy in bins of 0.005 meV, on up to eight randomly shifted k-meshes.", "BoltzTraP2 interpolated the bands from 481 k-points that symmetry leaves distinct, and misses further points near the edges by about 1 meV. The crystal's lattice planes lie up to 10.7 Å apart, so each k-point near a band edge was put on a line of 12 across the zone, at right angles to those planes. As a check, the sums were repeated with lines of half as many, and with a Fourier series that is smoother from one line to the next, each time with other random shifts. That changes the given tables of Seebeck coefficients and conductivities by 1% or less, with a coefficient's size taken as at least 86 μV/K and at most 500.", "The undoped values hang on the gap, and the coefficient above all on the assumption that electrons and holes have the same relaxation time. At 900 K the two sets disagree even in its sign, so the bands alone don't settle it. At 900 K they hold only for a perfect crystal, since a real one's defects can outnumber so few carriers. At 300 and 600 K so few carriers cross the gap that they aren't given.", "A null Seebeck coefficient at one doping is where the Fermi level would lie over 0.5 eV beyond the gap, which wasn't calculated."]}, "run_times": {"this_property": ["r²SCAN single point, 2 runs (6 atoms): 5 s (81 k-points) and 7 s (243 k-points) on 4 vCPUs (AMD EPYC).", "r²SCAN single point with band energies, 2 runs (6 atoms, 81 k-points): 5 s (bands at 11 k-points) and 9 s (bands at 58 k-points) on 4 vCPUs (AMD EPYC).", "r²SCAN+SOC single point with band energies, 3 runs (6 atoms, 81 k-points): from 9 s (bands at 31 k-points) to 18 s (bands at 96 k-points) on 16 vCPUs, summing to 37 s.", "r²SCAN+SOC single point with band energies, 2 runs (6 atoms, 81 k-points): 13 s (bands at 7 k-points) and 19 s (bands at 5 k-points) on 4 vCPUs (Intel Xeon).", "Gaussian-process model of a hybrid's correction to the bands, 3 runs: 1 s each on 4 vCPUs (AMD EPYC), summing to 3 s.", "HSE06+SOC single point with band energies, 2 runs (6 atoms, 36 k-points, light settings): 43 s (bands at 23 k-points) and 1.8 min (bands at 18 k-points) on 16 vCPUs.", "r²SCAN+SOC single point with band energies, 2 runs (6 atoms, 81 k-points): 57 s (bands at 142 k-points) and 76 s (bands at 143 k-points) on 16 vCPUs (Intel Xeon).", "BoltzTraP2, band interpolation and Boltzmann transport, 3 runs (6 atoms, 6 bands): from 9 s (481 irreducible k-points) to 24 s (394 irreducible k-points) on 4 vCPUs (AMD EPYC), summing to 57 s.", "BoltzTraP2, band interpolation and search for valleys (6 atoms, 6 bands, 202 irreducible k-points): 4 s on 4 vCPUs (AMD EPYC).", "Together these used 94 vCPU-minutes."]}}